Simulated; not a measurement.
{"formula": "Ca2Mg2GeSi", "space_group": "P4mm", "property": "point defect", "of": {"defect": "Al on Mg's site"}, "method": {"name": "HSE06 supercell at one k-point, with the atoms held where r²SCAN left them after a search in PBEsol, and corrected for its size", "program": "VASP 6.6.1, with our DFT code for the band gap and the permittivities, and pydefect 0.10.1 for the correction"}, "notes": ["Charges from +1 to −1 were calculated, in a supercell of 48 atoms whose images lie 11.4 Å apart. There, at one mean-value k-point, away from Γ, VASP relaxed eight defect structures with PBEsol, and then, with r²SCAN, the best at each charge that the defect held. A relaxation stops, often at its first step in the second functional, once it is predicted to gain under 4 meV more in the first or 8 meV in the second, and that gain is counted. One that runs out of steps may have up to 50 meV left. The size correction (after Kumagai and Oba) uses a static permittivity of 23 to 27 by axis, from our DFT code's perturbation theory with r²SCAN. That functional gives this crystal a direct gap of only 0.32 eV, so the permittivity is a rough one, from a coarse k-mesh that avoids the points of high symmetry.", "Only the nearest neighbours are listed, so longer bonds may be left out.", "A shallow level's depth isn't the hybrid's own, since the model takes its mass and permittivity from the study in r²SCAN."], "caution": "Some of these results are doubtful; see the notes after them.", "structure": {"cell": {"a": 4.391, "c": 7.295}, "sites": [["Ca", "1a", 0, 0, 0], ["Ca", "1b", 0.5, 0.5, 0.3086], ["Mg", "2c", 0.5, 0, 0.6554], ["Ge", "1a", 0, 0, 0.4214], ["Si", "1b", 0.5, 0.5, 0.8853]], "relaxed_in": "r²SCAN", "starting_structure": "a calculated one from the Open Quantum Materials Database"}, "values": {"host_band_gap_eV": 0.5, "stable_charges": [1, 0], "transition_levels": [{"charges": "+1/0", "above_valence_band_eV": 0.48, "below_conduction_band_eV": 0.01, "kind": "shallow donor"}]}, "ground_state": {"method": "r²SCAN", "program": "our DFT code", "energy_above_hull_meV_per_atom": 24, "magnetic_order": "none"}, "notes_on_the_results": {"notes": ["VASP then ran HSE06 on two of the defect's structures and on the perfect cell, with the atoms held. Those are the states that were stable in r²SCAN or might become so, and the hybrid hasn't tested any other charge. The valence-band top is the perfect cell's highest level, moved by r²SCAN's step from its k-point to the true top, and the gap of 0.5 eV is HSE06's by our DFT code.", "As the Fermi level rises through the gap, the defect's charge goes from +1 to 0. (+1/0) is shallow: no deeper state of its electron was found, and a hydrogen-like model with a calculated band mass of 0.52 free-electron masses binds it by roughly 0.011 eV. No negative state was found to be stable in the gap.", "Counting from the valence-band top, the study from r²SCAN's energies, in the same gap, has (+1/0) shallow, about 0.011 eV from the conduction-band bottom by a hydrogen-like model.", "At a charge of +1, it has 2 Si at 2.65 Å, 2 Ge at 2.70 Å, 4 Mg at 3.11 Å and 4 Ca at 3.33 to 3.35 Å, where Mg had 2 Si at 2.76 Å, 2 Ge at 2.78 Å, 4 Mg at 3.10 Å and 4 Ca at 3.34 Å.", "In HSE06 some of the charge is in a band at a charge of 0, so that state is left out.", "At a charge of −1 the extra electrons spread widely from each of the search's usual starting structures that settled in PBEsol, whose conduction band lies too low. So three distorted starting structures were relaxed again at a k-point where that band lies 0.40 eV higher. None gave a settled structure with those electrons localised in the gap. A DX centre isn't ruled out.", "These further numbers aren't settled. A state at a charge of 0 isn't counted, since some of the charge is in a band. If it is counted, then by HSE06's own states, at +1 and 0, (+1/0) lies 0.15 eV below the conduction-band bottom. The energy of so spread an electron depends on the cell. At its one k-point, the perfect crystal's lowest empty level lies 0.11 eV above the conduction-band bottom, and the electron gains up to 0.12 eV by exchange with itself.", "The remaining notes are on the crystal's structure and ground state.", "In r²SCAN, a gap as narrow as this crystal's is often half the real one, or less."], "on_the_method": {"known_error": "Twenty donors' levels were 0.13 eV from measured ones on average, but the eight deeper than 0.1 eV were 0.3 off and the worst 1.2."}}, "run_times": {"this_property": ["Our DFT code, r²SCAN single point (6 atoms, 64 k-points): 7 s on 4 vCPUs (Intel Xeon).", "Our DFT code, HSE06 single point with band energies, 6 runs (6 atoms, 108 k-points): from 31 s (bands at 4 k-points) to 97 s (bands at 6 k-points) on 16 vCPUs, summing to 6.1 min.", "Our DFT code, r²SCAN single point with band energies (6 atoms, 128 k-points, bands at 4 k-points): 9 s on 4 vCPUs (Intel Xeon).", "Our DFT code, r²SCAN DFPT permittivity and Born charges with their ground state (6 atoms, 75 k-points): 3.2 min on 4 vCPUs (Intel Xeon).", "Our DFT code, r²SCAN DFPT Γ-point phonons with their ground state (6 atoms, 75 k-points): 10 min on 4 vCPUs (Intel Xeon).", "pydefect, finite-size charge corrections, 8 runs: 2 s each on 4 vCPUs, summing to 16 s.", "Its runs, timed or not, include those on the perfect crystal, and the semilocal search for the defect's structures."]}}